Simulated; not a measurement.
{"material": "amorphous SiO₂/largely crystalline HfO₂ with an oxide layer of 50% Ca and 50% Y", "family": "dipole layers between amorphous silica and largely crystalline hafnia", "design": {"dopant": "Ca", "codopant": "Y", "share": 50}, "added_cations_1e14_per_cm2": {"Ca": 3.63, "Y": 3.63}, "method": "Learned potentials made this structure. NEP89 quenched the two films, and PET-MAD relaxed them, and then, with every mass set to 25 u, melted the middle of the stack at 5000 K, held it at 3200 K for 4.5 ps, cooled it to 1400 K in 9 ps and then to 100 K, and relaxed it. r²SCAN at 500 eV (PAW, Γ point, dipole correction) then relaxed it for up to 12 steps, towards 0.12 eV/Å. Atoms tagged 0 stayed where the potentials put them, and those tagged 2 moved as one body. The undoped stacks' and crystalline oxides' values were calculated beforehand in the DFT code, with the same PAW files. A threshold shift is the vacuum step of a blank, which is the same stack with a layer of HfO₂, less this stack's.", "check_against_measurements": "This method missed its check: for six elements, differences between mean shifts were 0.32 V off, where 0.25 was allowed and predicting no change gives 0.44. That supports a large change's direction, and not its size. The other quantities are unchecked. No measured shift was compared for Ca. Measured with Y alone, in other stacks: −0.14 V for 0.1 nm of its oxide, and −0.22 V for 0.7 nm (Zheng et al., IEEE Transactions on Electron Devices, 2022).", "limits": "There is no silicon channel, gate metal or fixed charge, and the layer was put at the interface by hand. The potentials have no explicit long-range electrostatics. PET-MAD's energies favour large dipoles more than r²SCAN's do, so it probably exaggerates differences between layers. The slab's free faces can set its gap. The melt's height is fixed by an assumed volume for each oxide, which the added thickness mostly repeats.", "note": "This is one small glass. Its step scatters from glass to glass by 0.6 to 1.2 V, depending on the layer, so only the mean of many is a prediction. A state's shares are as the DFT code divides it among the atoms, and another division would give other shares.", "zero_of_the_shifts": "The blank only adds HfO₂ to HfO₂, which should shift nothing, yet its vacuum step lies 0.26 ± 0.05 V from that of the stack with no layer, for an unknown cause. So the zero of these shifts is unsure by about that much, and those from the blank were mostly more negative than the measured ones.", "threshold_shift_of_all_cells_V": {"mean": -0.735, "standard_error": 0.08, "cells": 128, "mean_from_the_stack_with_no_layer": -0.47}, "r2SCAN": {"vacuum_step_hafnia_less_silica_eV": -0.977, "slab_gap_eV": 4.246, "highest_filled_state_shares": {"O": 0.95, "Si": 0.03, "Hf": 0.01, "Y": 0.01, "Ca": 0.01}, "lowest_empty_state_shares": {"O": 0.39, "Si": 0.0, "Hf": 0.61, "Y": 0.0, "Ca": 0.0}, "threshold_shift_V": -0.615, "largest_force_left_eV_per_angstrom": 0.131, "dopants": {"Ca": {"effective_coordination_number": 4.69, "oxygen_bond_angstrom": 2.328, "share_of_its_oxygens_on_Si": 0.68, "share_of_its_oxygens_on_Hf": 0.37}, "Y": {"effective_coordination_number": 5.54, "oxygen_bond_angstrom": 2.286, "share_of_its_oxygens_on_Si": 0.52, "share_of_its_oxygens_on_Hf": 0.52}}, "Si_O_Si_bridges": 41, "oxygens_on_one_Si": 14, "O_O_bonds": 0}, "structure_from_the_learned_potentials": {"cell_angstrom": [10.5, 10.5, 29.0], "elements": "O O O Si O Si O Si O O O Si Si O Si O Si O O Si O O O Si Si O O O Si Si O Si O Si O Si O Si O Si O O Si O Si O O O O Si O O O O O O O O O O Si O Si O Si O O O O O Si O O O O O Hf O Hf Hf Hf Hf O O O O Hf O O Hf O O Hf O O Hf O O Hf O O O Hf O O O O Hf O Hf Hf O O O Hf O Hf O Hf O Hf O O Hf O O O O O O O O O O Hf Hf O Hf O Hf O O Hf O O Y O O Y Ca Ca O Ca O O Y O Y O Ca O O", "tags": "000101100101110000010110110111000110101010011011010010101100001101010001111121112211212122222212221121112121221222111212111222212112112122122112111111111111111111", "positions_angstrom": [[5.747, 2.725, 7.82], [1.735, 3.892, 5.851], [0.318, 4.396, 7.997], [6.462, 2.836, 9.304], [6.294, 5.914, 7.68], [3.251, 0.32, 13.791], [2.396, 4.084, 9.676], [0.259, 4.372, 6.37], [9.318, 0.576, 5.589], [6.388, 8.018, 12.514], [5.131, 6.697, 5.584], [10.176, 8.018, 11.953], [1.034, 4.808, 9.426], [4.374, 4.017, 13.476], [8.843, 1.992, 6.249], [10.344, 5.91, 5.967], [7.461, 5.685, 8.782], [9.013, 8.357, 6.229], [1.593, 8.544, 7.953], [8.161, 0.6, 10.721], [6.5, 4.325, 5.629], [7.762, 9.536, 10.663], [7.461, 2.553, 17.754], [5.953, 2.95, 6.23], [1.442, 7.995, 9.477], [5.349, 8.696, 10.299], [3.918, 0.04, 8.816], [0.103, 4.648, 10.799], [0.44, 5.096, 12.324], [4.218, 8.951, 9.202], [9.634, 3.344, 5.76], [9.035, 6.769, 6.431], [1.346, 0.962, 8.622], [3.438, 5.208, 13.081], [7.579, 0.073, 14.434], [6.416, 5.857, 6.05], [0.37, 8.55, 10.544], [2.049, 9.017, 6.471], [8.054, 1.294, 12.198], [10.226, 0.905, 8.652], [7.006, 6.668, 10.027], [4.352, 7.884, 7.922], [3.193, 3.701, 6.579], [1.311, 6.422, 9.304], [7.243, 8.006, 11.086], [0.735, 9.336, 5.613], [2.914, 8.424, 10.113], [2.763, 9.372, 13.364], [9.304, 1.963, 7.818], [8.387, 1.33, 13.849], [8.743, 6.346, 8.004], [9.842, 10.011, 7.926], [1.863, 4.59, 12.995], [4.4, 3.028, 5.666], [10.16, 9.058, 13.163], [3.531, 5.275, 7.06], [5.445, 3.298, 10.436], [2.192, 1.058, 14.708], [7.236, 1.981, 5.914], [2.794, 10.474, 6.578], [9.833, 9.723, 6.326], [7.792, 6.409, 5.476], [8.604, 4.387, 14.473], [0.539, 6.706, 12.46], [3.943, 6.858, 6.686], [9.676, 0.866, 10.169], [7.516, 4.09, 9.099], [8.704, 7.443, 11.657], [2.828, 7.73, 5.873], [3.059, 2.506, 7.701], [2.815, 0.906, 7.931], [7.162, 1.447, 9.742], [2.117, 2.714, 19.856], [0.462, 10.376, 17.509], [4.207, 5.634, 17.376], [3.796, 2.863, 17.873], [0.434, 5.567, 23.094], [5.688, 8.042, 19.807], [9.155, 3.687, 17.892], [0.464, 1.315, 19.324], [2.185, 8.232, 21.989], [7.432, 5.568, 23.094], [0.529, 2.639, 17.739], [9.177, 7.711, 19.788], [7.434, 6.82, 21.51], [7.376, 7.91, 17.854], [9.183, 8.231, 21.992], [5.672, 0.2, 19.545], [7.431, 4.096, 21.706], [5.68, 2.98, 21.996], [0.432, 9.346, 21.706], [9.181, 4.42, 23.521], [7.434, 0.316, 23.1], [7.431, 1.569, 21.518], [9.323, 8.626, 15.944], [0.433, 0.315, 23.1], [5.687, 9.668, 23.521], [2.183, 4.418, 23.524], [3.903, 1.402, 19.32], [3.584, 6.516, 14.113], [7.436, 9.349, 21.703], [5.69, 2.676, 19.829], [2.112, 4.014, 17.975], [7.792, 5.142, 18.241], [5.678, 1.612, 23.472], [5.631, 5.489, 19.653], [2.181, 6.86, 23.462], [0.59, 6.676, 19.481], [5.683, 6.863, 23.464], [3.932, 5.568, 23.092], [7.314, 6.684, 19.406], [3.929, 4.094, 21.704], [9.181, 9.667, 23.524], [9.184, 1.61, 23.472], [2.188, 9.271, 18.041], [10.494, 5.187, 18.329], [3.849, 7.175, 16.008], [2.18, 1.608, 23.475], [9.146, 9.145, 17.949], [5.68, 4.422, 23.518], [5.686, 9.309, 18.05], [2.319, 5.469, 19.395], [2.149, 0.205, 19.536], [2.181, 2.977, 21.999], [0.432, 6.819, 21.509], [3.933, 6.82, 21.509], [2.185, 9.666, 23.519], [9.213, 2.727, 19.78], [9.185, 6.861, 23.466], [3.934, 8.037, 17.968], [2.207, 8.008, 19.836], [0.432, 1.568, 21.517], [0.458, 7.865, 17.931], [7.955, 5.838, 14.614], [9.181, 2.98, 21.998], [4.002, 6.605, 19.376], [3.93, 1.569, 21.517], [5.686, 8.232, 21.99], [3.928, 10.496, 17.73], [3.935, 0.315, 23.099], [3.937, 9.348, 21.706], [9.244, 0.138, 19.475], [7.434, 1.269, 19.33], [0.433, 4.095, 21.707], [2.224, 8.415, 16.058], [5.746, 4.006, 18.058], [4.586, 0.82, 13.189], [9.875, 4.409, 13.366], [4.174, 8.074, 12.209], [0.04, 6.351, 16.165], [0.988, 3.07, 14.841], [3.754, 6.012, 11.686], [4.248, 5.061, 9.753], [9.434, 4.088, 15.872], [7.78, 2.953, 14.12], [7.442, 8.365, 14.631], [7.432, 10.367, 17.737], [0.48, 9.91, 14.96], [5.48, 8.31, 15.81], [5.747, 2.622, 12.619], [1.738, 4.794, 16.209], [9.93, 1.342, 14.338]]}, "structure_after_r2SCAN": {"cell_angstrom": [10.5, 10.5, 29.0], "elements": "O O O Si O Si O Si O O O Si Si O Si O Si O O Si O O O Si Si O O O Si Si O Si O Si O Si O Si O Si O O Si O Si O O O O Si O O O O O O O O O O Si O Si O Si O O O O O Si O O O O O Hf O Hf Hf Hf Hf O O O O Hf O O Hf O O Hf O O Hf O O Hf O O O Hf O O O O Hf O Hf Hf O O O Hf O Hf O Hf O Hf O O Hf O O O O O O O O O O Hf Hf O Hf O Hf O O Hf O O Y O O Y Ca Ca O Ca O O Y O Y O Ca O O", "tags": "000101100101110000010110110111000110101010011011010010101100001101010001111121112211212122222212221121112121221222111212111222212112112122122112111111111111111111", "positions_angstrom": [[5.747, 2.725, 7.82], [1.735, 3.892, 5.851], [0.318, 4.396, 7.997], [6.489, 2.823, 9.285], [6.294, 5.914, 7.68], [3.164, 0.261, 13.442], [2.161, 3.815, 9.842], [0.259, 4.372, 6.37], [9.318, 0.576, 5.589], [6.256, 7.975, 12.408], [5.131, 6.697, 5.584], [10.087, 8.014, 11.844], [1.026, 4.786, 9.403], [4.11, 3.857, 13.288], [8.843, 1.992, 6.249], [10.344, 5.91, 5.967], [7.461, 5.685, 8.782], [9.013, 8.357, 6.229], [1.593, 8.544, 7.953], [8.142, 0.574, 10.636], [6.5, 4.325, 5.629], [7.729, 9.527, 10.532], [7.397, 2.394, 17.272], [5.953, 2.95, 6.23], [1.544, 7.847, 9.405], [5.398, 8.662, 10.226], [3.918, 0.04, 8.816], [-0.064, 5.016, 10.604], [0.229, 5.159, 12.184], [4.238, 8.957, 9.178], [9.634, 3.344, 5.76], [9.035, 6.769, 6.431], [1.346, 0.962, 8.622], [3.26, 5.082, 12.809], [7.45, -0.036, 14.248], [6.416, 5.857, 6.05], [0.321, 8.164, 10.376], [2.049, 9.017, 6.471], [7.961, 1.275, 12.083], [10.226, 0.905, 8.652], [7.02, 6.664, 10.002], [4.352, 7.884, 7.922], [3.193, 3.701, 6.579], [1.722, 6.275, 9.147], [7.118, 8.041, 10.989], [0.735, 9.336, 5.613], [2.929, 8.437, 10.09], [2.706, 9.278, 13.159], [9.304, 1.963, 7.818], [8.255, 1.238, 13.73], [8.743, 6.346, 8.004], [9.842, 10.011, 7.926], [1.653, 4.576, 12.74], [4.4, 3.028, 5.666], [10.245, 9.296, 12.74], [3.531, 5.275, 7.06], [5.439, 3.231, 10.399], [2.109, 1.036, 14.318], [7.236, 1.981, 5.914], [2.794, 10.474, 6.578], [9.833, 9.723, 6.326], [7.792, 6.409, 5.476], [8.44, 4.315, 14.176], [0.281, 6.721, 12.639], [3.943, 6.858, 6.686], [9.685, 0.844, 10.164], [7.516, 4.09, 9.099], [8.563, 7.535, 11.716], [2.828, 7.73, 5.873], [3.059, 2.506, 7.701], [2.815, 0.906, 7.931], [7.194, 1.418, 9.611], [2.01, 2.568, 19.369], [0.378, 10.234, 17.093], [4.202, 5.513, 16.955], [3.708, 2.732, 17.41], [0.349, 5.395, 22.606], [5.628, 7.888, 19.311], [9.08, 3.546, 17.442], [0.371, 1.161, 18.835], [2.1, 8.06, 21.501], [7.348, 5.396, 22.606], [0.455, 2.478, 17.217], [9.077, 7.563, 19.303], [7.349, 6.648, 21.022], [7.296, 7.734, 17.305], [9.098, 8.059, 21.504], [5.568, 0.054, 19.053], [7.346, 3.924, 21.218], [5.595, 2.808, 21.508], [0.347, 9.175, 21.218], [9.097, 4.248, 23.033], [7.35, 0.144, 22.612], [7.346, 1.398, 21.03], [9.306, 8.484, 15.502], [0.348, 0.143, 22.612], [5.603, 9.497, 23.033], [2.098, 4.246, 23.035], [3.819, 1.257, 18.833], [3.427, 6.415, 13.781], [7.351, 9.177, 21.214], [5.611, 2.514, 19.34], [2.006, 3.865, 17.547], [7.728, 4.982, 17.796], [5.593, 1.44, 22.984], [5.578, 5.323, 19.206], [2.096, 6.688, 22.973], [0.513, 6.506, 19.018], [5.598, 6.691, 22.976], [3.847, 5.396, 22.604], [7.234, 6.541, 18.909], [3.845, 3.923, 21.216], [9.096, 9.495, 23.036], [9.1, 1.438, 22.984], [2.094, 9.113, 17.645], [10.451, 4.972, 17.945], [3.72, 7.032, 15.663], [2.095, 1.436, 22.986], [9.066, 8.981, 17.518], [5.595, 4.25, 23.03], [5.581, 9.164, 17.567], [2.262, 5.331, 18.932], [2.062, 0.062, 19.096], [2.096, 2.806, 21.51], [0.348, 6.648, 21.02], [3.848, 6.648, 21.02], [2.1, 9.494, 23.031], [9.142, 2.553, 19.299], [9.1, 6.689, 22.978], [3.819, 7.903, 17.568], [2.106, 7.851, 19.382], [0.348, 1.396, 21.028], [0.356, 7.709, 17.495], [7.724, 5.728, 14.286], [9.096, 2.808, 21.509], [3.954, 6.429, 18.927], [3.845, 1.397, 21.028], [5.601, 8.06, 21.501], [3.814, 10.349, 17.26], [3.85, 0.143, 22.611], [3.853, 9.176, 21.217], [9.158, -0.026, 19.013], [7.344, 1.111, 18.846], [0.348, 3.923, 21.218], [2.075, 8.236, 15.678], [5.674, 3.851, 17.581], [4.497, 0.716, 12.82], [9.628, 4.292, 12.995], [4.103, 7.931, 12.102], [0.085, 6.348, 15.633], [0.876, 2.981, 14.507], [3.669, 5.869, 11.432], [4.045, 4.765, 9.592], [9.404, 4.096, 15.485], [7.619, 2.859, 13.978], [7.327, 8.2, 14.416], [7.345, 10.196, 17.289], [0.451, 9.865, 14.654], [5.31, 8.212, 15.435], [5.65, 2.556, 12.539], [1.715, 4.746, 15.807], [9.787, 1.29, 14.228]]}, "run_times": ["melt and quench of 2 cells with the learned potential PET-MAD, 64 runs (162 atoms): 2,284 to 5,014 s each on 4 vCPUs (AMD EPYC, Intel Xeon).", "r²SCAN relaxation, 128 runs (162 atoms): 101 to 951 s each on 16 vCPUs (AMD EPYC, Intel Xeon).", "HSE06 single point, 4 runs (162 atoms): 421 to 576 s each on 16 vCPUs (AMD EPYC)."]}